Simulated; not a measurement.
{"formula": "Mo3Co2N", "space_group": "P4_132", "property": "magnetic moments under pressure", "method": {"name": "r²SCAN, from cells of slightly less and more volume with the shape and atoms relaxed, at 0 K", "program": "dft", "known_error": "In our tests of r²SCAN on three strongly magnetic metals, the net moment's fall with pressure was within 12% of the measured one in two of them, but three times too small in YFe₂, and in 29 crystals whose d ln m/d ln V was 1 or more, another meta-GGA found no magnetic order in half, and typically differed by a factor of two in the rest."}, "notes": ["The remaining notes are on the crystal's structure and ground state.", "r²SCAN can give a metal moments that are too large, or that the real one lacks, and can choose the wrong order.", "r²SCAN puts the magnetic metals Cr, Fe and Co too low in energy beside many of their compounds, so this crystal's energy above the hull may be too high."], "values": {"log_moment_slope_with_log_volume": 1.66, "hydrostatic_bulk_modulus_GPa": 276}, "structure": {"cell": {"a": 6.636}, "sites": [["Mo", "12d", 0.125, 0.2028, 0.4528], ["Co", "8c", 0.071, 0.071, 0.071], ["N", "4a", 0.375, 0.375, 0.375]], "relaxed_in": "r²SCAN", "starting_structure": "a measured one from the Crystallography Open Database"}, "ground_state": {"method": "r²SCAN", "program": "dft", "energy_above_hull_meV_per_atom": 35, "magnetic_order": "ferromagnetic"}, "notes_on_the_results": {"notes": ["With 2% less and more volume (steps of 0.02 in ln V), and the shape and atoms relaxed, in the same magnetic order, the pressure changes by +5.75 and −5.27 GPa, which is a bulk modulus of 276 GPa.", "The integral of the spin density's size, which is 0.66 μB per atom, changes by −3.42% when squeezed and by +3.22% when stretched, so d ln m/d ln V is 1.66. The net moment changes by −0.074 and +0.066 μB per formula unit."]}, "run_times": {"this_property": ["r²SCAN relaxation in a fixed cell, 3 runs (24 atoms, 500 k-points, spin-polarised, 3 steps): 67 to 92 s each on 16 vCPUs (AMD EPYC), summing to 4.0 min."]}}